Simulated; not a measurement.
{"formula": "Y7Mg", "space_group": "Fm-3m", "property": "electric field gradients and quadrupole couplings", "method": {"name": "r²SCAN", "program": "dft", "known_error": "In our tests on 74 crystals, 83 quadrupole couplings of various elements lay typically 10% from the measured ones, and within 25% four times in five, though small ones can be far off."}, "notes": ["The gradients are for atoms at rest. Vzz is the tensor's principal value of largest size. A site's number counts its element's sites in the structure's order."], "structure": {"cell": {"a": 10.085}, "sites": [["Y", "4a", 0, 0, 0], ["Y", "24d", 0, 0.25, 0.25], ["Mg", "4b", 0.5, 0.5, 0.5]], "relaxed_in": "r²SCAN", "starting_structure": "a calculated one from the Alexandria database"}, "values": {"sites": {"Y1": {"Vzz_1e21_V_per_m2": 0.0}, "Y2": {"Vzz_1e21_V_per_m2": -1.66, "asymmetry": 0.11, "Vzz_axis": "along ⟨110⟩ (towards a neighbouring Y)"}, "Mg": {"Vzz_1e21_V_per_m2": 0.0}}}, "ground_state": {"method": "r²SCAN", "program": "dft", "energy_above_hull_meV_per_atom": 102, "magnetic_order": "none"}, "run_times": {"this_property": ["r²SCAN single point with electric field gradients, 2 runs (8 atoms): 10 s (9×9×9 k-mesh) and 18 s (12×12×12 k-mesh) on 4 vCPUs (AMD EPYC)."]}}